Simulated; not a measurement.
{"formula": "LaCo2Zn", "space_group": "R-3m", "property": "optical response and colour of a metal", "method": {"name": "r²SCAN", "program": "dft", "known_error": "In our tests on 21 metals, its reflectance near 633 nm missed the measured one by 4 percentage points in the median, but by 19 to 28 in copper, TiN and AuAl₂, and in an earlier test by 38 in VN."}, "notes": ["The spectrum is that of independent particles, without local fields or spin–orbit coupling. The free electrons' damping isn't calculated, but taken as 0.1 eV. The transitions between bands are smeared by 0.1 eV, and their lifetimes, which would smooth peaks and dips, are left out.", "A reflectance is a flat surface's at normal incidence, and the colour is that of its mirror reflection in daylight. They and ε are means over polarisations. The film is free-standing and has that mean ε, and the sunlight is AM1.5G. The sphere is far smaller than the wavelength, and a value for a range is a mean over photon energy.", "These are the figures of the magnetic order that is given, and can change much with that order. The plasma energy and colour can be far off if the moments are false. r²SCAN misplaces the f levels of La, so the transitions from or to them are unreliable.", "The lowest plasmon is taken as the first energy at which ε₁ rises through zero with an ε₂ under 2, or under 5 if that zero is sharp. The strongest peak of energy loss can lie far higher. Over 8 eV ε₁ often grazes zero, so the plasmon can be many eV wide, and another zero could have counted. Its energy hasn't been tested against measurement.", "The remaining notes are on the crystal's structure and ground state.", "r²SCAN puts the magnetic metals Cr, Fe and Co too low in energy beside many of their compounds, so one that has been made can seem unstable, most of all where that element is among its competing phases.", "r²SCAN can give a metal moments that are too large, or that the real one lacks, and can choose the wrong order."], "values": {"unscreened_plasma_energy_of_free_electrons_eV": 3.16, "least_unscreened_plasma_energy_over_polarisations_eV": 2.84, "polarisation_of_plasmon_and_onset": "across c", "lowest_plasmon_eV": 12.14, "interband_onset_eV": null, "reflectance_percent": {"450 nm": 53, "550 nm": 58, "633 nm": 59, "650 nm": 60}, "permittivity_at_633_nm": {"ε1": -5.0, "ε2": 18}, "interband_ε2": {"0.5 eV": 72, "0.75 eV": 34, "1 eV": 33, "1.25 eV": 32, "1.5 eV": 33, "2 eV": 18, "3 eV": 12, "5 eV": 4.9}, "plasmonic_quality_−ε1/ε2_at_633_nm": 0.27, "colour_CIELAB": {"L*": 80, "a*": 1, "b*": 4, "C*": 4}, "sunlight_absorbed_by_an_opaque_piece_percent": 39, "daylight_through_a_10_nm_film_percent": 27, "width_of_hyperbolic_range_eV": 0.0, "absorption_of_a_small_sphere_in_water_um2_per_um3": {"400 to 700 nm": 18, "700 to 1350 nm": 4.1}, "mean_interband_ε2_from_800_to_2500_nm": 36}, "structure": {"cell": {"a": 4.191, "c": 15.129}, "sites": [["La", "3a", 0, 0, 0], ["Co", "6c", 0, 0, 0.1804], ["Zn", "3b", 0, 0, 0.5]], "relaxed_in": "r²SCAN", "starting_structure": "a calculated one from the Alexandria database"}, "ground_state": {"method": "r²SCAN", "program": "dft", "energy_above_hull_meV_per_atom": 95, "magnetic_order": "antiferromagnetic"}, "notes_on_the_results": {"notes": ["The free electrons' plasma energy is 3.16 eV (3.3 across c and 2.8 along c). The plasmon is given for light polarised across c, where the crystal conducts best. That polarisation's ε₁ first rises through zero at 7.25 eV, but with an ε₂ of 2.7 that is too damped to count as a plasmon. With such a loss a zero counts only if its width is under a fifth of its energy, and this one's width is 3.99 eV. The lowest zero that is sharp, or has little loss, is the plasmon at 12.14 eV.", "For light polarised across c, the ε₂ of the transitions between bands is already over 1 at 0.3 eV, the lowest energy that is looked at, so no onset is given. A clear window, in which it stays under 1 just above the plasmon, is looked for only where the plasmon lies under 5 eV.", "At 633 nm, by axis, ε is −7.9 + 17i across c and 0.75 + 21i along c. Depending on the polarisation, it reflects 62% across c and 54% along c, a contrast of 8 points.", "The absorption of a small sphere of it in water has no strong, clear peak between 0.5 and 5 eV, but rises to 101 μm² per μm³ by 5 eV. The sphere's plasmon needs ε₁ near −3.5 and a small ε₂.", "From 0.59 eV to 2.13 eV, ε₁ is negative for one polarisation and positive for another, and that is the widest of several such stretches. But to count as hyperbolic it has to be larger in size than ε₂ in both, and no such range is 0.05 eV wide. Within that stretch it comes nearest at 1.49 eV, where ε is −14 + 34i across c and 12 + 31i along c.", "The remaining notes are on the crystal's structure and ground state.", "The crystal lies 95 meV per atom above another structure of this formula, one from Alexandria in space group Pmma."]}, "run_times": {"this_property": ["r²SCAN single point with independent-particle optics (8 atoms, 1,728 k-points, 147 bands, k·p interpolation between the k-points, spin-polarised): 97 s on 16 vCPUs (AMD EPYC)."]}}